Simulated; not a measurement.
{"formula": "Ba2N2At", "space_group": "C2/c", "property": "relaxed structure and formation energy", "method": {"name": "r²SCAN+rVV10", "program": "our DFT code", "known_error": "On compounds with a large volume per atom in our tests, it missed measured formation enthalpies by 0.06 eV per atom and volumes by 1.7% on average."}, "notes": ["A learned potential took the relaxation's first steps, and DFT finished it. No distortion of lower symmetry was looked for, except any that an order of spins or orbitals brings, so the crystal may be unstable against one.", "The values with spin–orbit coupling rest on a further run, with no atom moved and the spins started along c. All the others leave it out. In our tests on six compounds, our DFT code and VASP differed by 0.01 eV per atom on average in the coupling's effect on the formation energy.", "The hull is built from a list of measured and predicted phases of these elements, in the same method. Most of those were relaxed by a learned potential and then loosely by DFT, which in a few left the potential's cell as it was.", "The states at the Fermi level are averaged over about 0.1 eV.", "The formation energy is relative to bcc Ba, N₂ molecules and solid At₂ (a calculated form, as the solid has never been made).", "Our list of phases has no other structure of this formula, so none was compared.", "Nearly all the compounds of At from which the hull is built are copies of like elements' compounds, so a missing competing phase is likelier than usual.", "Spin–orbit coupling, left out unless a result names it, is strong in At. In our r²SCAN tests it raised four astatides' formation energies by 0.2 eV per At atom, lowered KAtF₄'s by as much, and narrowed the astatides' gaps by up to 0.9 eV.", "Astatine has no stable isotope, so this crystal is radioactive."], "caution": "Some of these results are doubtful; see the notes after them.", "values": {"formation_energy_eV_per_atom": -1.159, "energy_above_hull_meV_per_atom": 0, "band_gap_eV": 0.0, "states_at_fermi_level_per_eV_per_atom": 0.33, "unenhanced_sommerfeld_coefficient_mJ_per_K2_per_mol_of_atoms": 0.78, "density_g_per_cm3": 6.17, "volume_Å3_per_atom": 27.62, "magnetic_order": "antiferromagnetic", "kind_of_order_is_decided_in_this_method": true, "net_moment_μB_per_formula_unit": 0.0, "formation_energy_with_spin_orbit_eV_per_atom": -1.114, "band_gap_with_spin_orbit_eV": 0.0, "states_at_fermi_level_with_spin_orbit_per_eV_per_atom": 0.33, "dimensions_of_bonding": 3, "is_polar": false, "nearest_neighbours_Å": {"N–N": 1.29, "Ba–N": 2.56, "Ba–At": 3.64}, "neighbours": {"Ba": "5 N at 2.56 to 3.04 Å and 3 At (1 at 3.64, 1 at 3.68 and 1 at 3.69 Å)", "N": "1 N at 1.29 Å and 5 Ba at 2.56 to 3.04 Å", "At": "6 Ba (2 at 3.64, 2 at 3.68 and 2 at 3.69 Å)"}, "shortest_distances_of_other_pairs_Å": {"Ba–Ba": 3.87}, "lowest_mixture_of_other_formulas": [{"formula": "BaN2", "space_group": "C2/c", "share_of_atoms": 0.45, "formation_energy_eV_per_atom": -0.758, "structure_is_from": "the Materials Project"}, {"formula": "Ba3NAt3", "space_group": "C2/m", "share_of_atoms": 0.35, "formation_energy_eV_per_atom": -1.541, "structure_is_by_analogy": true}, {"formula": "Ba2NAt", "space_group": "R-3m", "share_of_atoms": 0.2, "formation_energy_eV_per_atom": -1.195, "structure_is_by_analogy": true}], "energy_above_that_mixture_meV_per_atom": -39}, "structure": {"cell": {"a": 17.04, "b": 4.469, "c": 7.371, "beta": 100.26}, "sites": [["Ba", "8f", 0.1587, 0.2099, 0.1578], ["N", "8f", 0.2289, 0.3572, 0.5247], ["At", "4e", 0, 0.7178, 0.25]], "relaxed_in": "r²SCAN+rVV10", "before_relaxation": {"source": "a guess, made by putting other elements into another crystal's structure, with its cell estimated from like compounds, by learned potentials and a fit to DFT's volumes", "space_group": "C2/c", "cell": {"a": 17.256, "b": 4.539, "c": 7.455, "beta": 99.41}, "sites": [["Ba", "8f", 0.1614, 0.2053, 0.1496], ["N", "8f", 0.2285, 0.353, 0.5243], ["At", "4e", 0, 0.7122, 0.25]]}}, "notes_on_the_results": {"notes": ["Through its 5 N, Ba shares faces with 2 Ba, edges with 5 Ba, and corners with 4 Ba (Ba–N–Ba 106 to 113°). That count leaves out At.", "The relaxed crystal is itself among the listed phases, one built by analogy with a form of Ba₂N₂I.", "Only some starts reach its moments, and DFT often gives such a metal moments that the real one lacks, so this one's may not be real.", "In its magnetic order, a distortion strains the crystal by up to 0.2%, which is averaged out in the structure that is given."]}, "run_times": {"relaxation_and_ground_state": ["The learned potential PET-MAD, first guess at the structure, which DFT may not use (10 atoms): 9 s on 4 vCPUs (Intel Xeon).", "Our DFT code, r²SCAN+rVV10 single point, 2 runs (10 atoms): 26 s (135 k-points, light settings) and 93 s (36 k-points, spin-polarised) on 4 vCPUs (Intel Xeon).", "Our DFT code, r²SCAN+rVV10 single point, 15 runs: from 18 s to 4.3 min (both of those: 10 atoms, 135 k-points, spin-polarised, light settings) on 16 vCPUs, summing to 20 min.", "Our DFT code, r²SCAN+rVV10 relaxation, 3 runs: from 2.1 min (10 atoms, 162 k-points, 6 steps) to 2.5 min (20 atoms, 90 k-points, spin-polarised, 7 steps) on 16 vCPUs, summing to 7.0 min.", "Our DFT code, r²SCAN+rVV10 single point with band energies (20 atoms, 192 k-points, bands at 258 k-points, spin-polarised): 8.1 min on 16 vCPUs (Intel Xeon).", "Our DFT code, r²SCAN+rVV10 single point with density of states (20 atoms, 48 k-points, 384-point k-mesh for the density of states, spin-polarised): 2.6 min on 16 vCPUs (Intel Xeon).", "Our DFT code, r²SCAN+rVV10+SOC single point with density of states (20 atoms, 48 k-points, 384-point k-mesh for the density of states): 15 min on 16 vCPUs (AMD EPYC).", "Together these used 14 vCPU-hours."]}}